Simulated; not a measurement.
{"material": "amorphous Fe₆₇Si₂₀Hf₁₃", "nominal_atomic_percent": {"Fe": 67.0, "Hf": 13.0, "Si": 20.0}, "how_its_cells_were_made": "The learned potential PET-OMat-S 1.0 cooled 4 melts of about 100 atoms (starting temperature 1900 to 2100 K) at 21 to 23 K/ps, with its pressure corrected to DFT's, to 45% of their starting temperature, and then to 300 K in a few ps. VASP, in r²SCAN at one k-point, with collinear spin from a ferromagnetic start, then relaxed each glass's atoms and volume at 0 K. So fast a quench leaves more disorder than a real glass has, and the composition may really crystallise or unmix.", "cell": "Number 4 of 4. One cell's values scatter about the glass's.", "atoms_in_the_cell": {"Fe": 67, "Hf": 13, "Si": 20}, "structure": {"method": "A learned potential's quench, relaxed in r²SCAN by VASP.", "cubic_cell_side_angstrom": 10.923, "positions_angstrom": {"Fe": [[2.59, 1.75, 8.58], [9.58, 4.33, 6.62], [8.49, 10.06, 10.32], [3.92, 0.37, 6.81], [9.5, 0.62, 1.8], [8.09, 10.76, 5.97], [6.3, 10.76, 9.83], [10.54, 7.85, 1.69], [10.59, 0.36, 6.01], [5.66, 10.67, 5.13], [1.24, 8.82, 8.53], [3.27, 5.05, 2.71], [7.24, 5.09, 3.45], [4.65, 9.65, 0.58], [6.26, 1.68, 7.11], [0.78, 0.45, 3.67], [8.08, 5.66, 8.29], [8.28, 3.28, 8.5], [4.21, 6.39, 9.36], [10.58, 9.03, 10.53], [9.98, 9.68, 3.78], [10.05, 3.06, 0.26], [7.6, 10.77, 3.47], [5.87, 6.51, 7.46], [2.3, 6.67, 4.59], [8.28, 7.45, 2.97], [3.88, 8.88, 4.55], [9.75, 6.61, 6.85], [4.82, 1.48, 9.07], [2.75, 4.2, 9.29], [1.39, 8.65, 3.25], [0.18, 2.77, 5.15], [5.29, 8.5, 9.28], [4.84, 7.05, 0.73], [0.85, 4.59, 3.64], [7.94, 1.79, 10.43], [10.21, 0.81, 10.44], [1.12, 7.29, 6.74], [10.41, 7.26, 8.96], [3.62, 10.21, 9.11], [5.97, 8.5, 6.04], [2.85, 10.31, 2.23], [8.8, 7.21, 10.9], [3.45, 0.83, 0.28], [1.3, 4.11, 1.23], [1.17, 1.39, 1.35], [7.51, 4.42, 0.05], [5.38, 4.55, 1.38], [1.44, 10.88, 10.0], [1.74, 3.55, 7.17], [6.95, 1.96, 4.62], [6.8, 8.52, 0.26], [7.67, 6.48, 5.59], [10.13, 8.9, 6.4], [3.6, 5.42, 7.18], [2.04, 1.56, 5.9], [3.15, 4.16, 5.15], [10.24, 10.22, 8.37], [1.49, 9.44, 5.5], [0.23, 4.91, 8.36], [8.7, 2.15, 6.27], [4.57, 2.0, 5.13], [6.97, 0.02, 1.15], [3.48, 3.18, 0.48], [10.59, 2.69, 2.66], [0.53, 6.16, 10.85], [8.21, 0.62, 8.28]], "Hf": [[3.6, 8.22, 7.16], [9.62, 5.18, 1.89], [6.01, 8.78, 2.87], [7.9, 8.45, 8.09], [10.73, 2.05, 8.08], [2.32, 8.32, 0.15], [5.09, 0.94, 2.65], [4.97, 6.36, 4.64], [5.6, 4.09, 9.17], [2.52, 2.52, 3.2], [7.72, 2.61, 2.15], [6.59, 4.16, 6.18], [10.39, 6.99, 4.37]], "Si": [[1.33, 2.51, 10.32], [3.06, 5.54, 0.35], [6.59, 6.54, 9.87], [1.61, 10.83, 7.54], [1.29, 6.39, 2.24], [3.18, 0.12, 4.46], [5.23, 3.7, 3.67], [3.49, 7.7, 2.57], [6.98, 6.31, 1.46], [5.7, 2.2, 0.31], [9.02, 3.83, 4.34], [5.87, 10.27, 7.6], [9.38, 1.24, 4.14], [4.08, 2.97, 7.18], [8.1, 8.65, 5.0], [1.96, 6.54, 8.84], [8.66, 9.3, 1.64], [0.51, 10.09, 1.55], [0.87, 5.16, 5.89], [9.53, 5.04, 10.02]]}}, "density": {"method": "The volume that VASP's r²SCAN gave after the learned potential's quench.", "known_error": "Against 31 measured amorphous metals it was 3% high on average, and its root-mean-square error in a change was 9%.", "g_per_cm3": 8.44}}